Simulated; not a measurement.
{"formula": "MoSe2", "space_group": "P6_3/mmc", "property": "refractive index and optical absorption", "method": {"name": "r²SCAN+rVV10 by independent particles, moved to HSE06's gap, without excitons, local fields, phonons or spin–orbit coupling", "program": "dft", "known_error": "In our tests on 54 crystals with direct gaps over 1.2 eV, it missed the refractive index measured below the gap by 3% on average, while Abbe numbers were about a quarter too high, and absorption near the edge was often only half the measured."}, "notes": ["Local fields would lower the index and the absorption most for light polarised perpendicular to its layers. In our tests on four layered semiconductors, that index less the one within the layers was 0.2 to 0.6 too high, so a large birefringence may be half the real one, and a small one many times too small or of the wrong sign.", "The onsets share the error of HSE06's gap. In our tests on 150 semiconductors to which it gave 1 to 4 eV, HSE06 missed the measured gap by 0.3 eV on average, and was up to about 1 eV too narrow in ionic ones.", "The remaining notes are on the crystal's structure and ground state.", "A real form can lie above another if it is made at high pressure or temperature. DFT can also misrank two forms, as r²SCAN puts rutile above anatase, and hcp Co above bcc."], "caution": "Some of these results are doubtful; see the notes after them.", "structure": {"cell": {"a": 3.309, "c": 13.226}, "sites": [["Mo", "2b", 0, 0, 0.25], ["Se", "4f", "1/3", "2/3", 0.1248]], "relaxed_in": "r²SCAN+rVV10", "starting_structure": "a calculated one from the Materials Project"}, "values": {"refractive_index_at_long_wavelengths": 3.58, "electronic_permittivity": 12.8, "refractive_index_at_589_nm": 4.31, "refractive_index_at_589_nm_by_polarisation": {"across c": 4.72, "along c": 3.39}, "birefringence_at_long_wavelengths": 0.778, "birefringence_at_589_nm": 1.334, "abbe_number": null, "onset_of_direct_absorption_at_1_per_μm_eV": 1.87, "onset_above_band_gap_eV": 0.4, "onset_of_direct_absorption_at_10_per_μm_eV": 1.9, "direct_absorption_at_589_nm_per_μm": 14, "efficiency_of_an_ideal_solar_cell_0.5_μm_thick_by_direct_absorption_percent": 18.9}, "measured": ["Measured: electronic permittivity 17.1 (2H, in the basal plane, infrared reflectivity).", "Measured: refractive index 4.22.", "Measured: refractive index 4.22 (2H, single crystal, in the basal plane, 77 K, long-wavelength limit, n-type).", "Measured: refractive index 3.26 (2H, at 400 nm, Kramers-Kronig reflectivity).", "Measured: refractive index 4.8 (2H, at 630 nm, Kramers-Kronig reflectivity).", "Measured: refractive index 4.21 (layered, uniaxial, at 1550 nm, in the basal plane, spectroscopic ellipsometry).", "Measured: refractive index 4.93 (2H, at 590 nm, Kramers-Kronig reflectivity).", "Measured: size of the birefringence 1.44 (layered, uniaxial, at 1550 nm, optically negative, spectroscopic ellipsometry)."], "ground_state": {"method": "r²SCAN+rVV10", "program": "dft", "energy_above_hull_meV_per_atom": 6, "magnetic_order": "none"}, "notes_on_the_results": {"notes": ["Every transition is moved up by 0.34 eV, which makes the least direct gap 1.87 eV, as in HSE06. The band gap in HSE06 is 1.48 eV, and without phonons nothing is absorbed between the two.", "The transition across r²SCAN+rVV10's least direct gap, at K, is allowed: its Kane energy 2|p|²/m is 1.8 eV, as a mean over polarisations (2.6 across c and 0.00 along c). That is summed over the 2 transitions within about 0.03 eV of the lowest. Another strong transition lies only 0.03 eV higher, and isn't counted.", "Some polarisation reaches 1 per μm at 1.87 eV, and at 2.52 eV all of them do, a spread of 0.65 eV. By axis, it is first reached at 1.87 eV across c and 2.52 eV along c.", "Up to 9 eV, the mean ε₂, smoothed, has peaks of 20 at 3.2 eV, 16 at 5.1 eV and 4.2 at 8.5 eV.", "Light of 589 nm lies above the direct gap, so the index there is the real part of a complex one, which we haven't tested and which can change fast with the wavelength. The mean index rises by 0.1905 from 656 to 486 nm, for an Abbe number of 17.4, which doesn't count, since the crystal absorbs at or near those wavelengths.", "Sunlight (AM1.5G) offers 29.9 mA/cm² above the band gap of 1.48 eV, of which a film 500 nm thick on a mirror, with no reflection at its front, absorbs 17.7. With only the radiative loss of a perfect absorber with that gap, a film's efficiency would be 18.9%. That counts only direct absorption. With so indirect a gap a real film also absorbs with a phonon's help, as silicon does, and could be far more efficient.", "The remaining notes are on the crystal's structure and ground state.", "The crystal lies 6 meV per atom above another structure of this formula, one from the Materials Project in space group R3m.", "At its size, the gap in r²SCAN+rVV10 is typically 20 to 40% too narrow, by our tests, and can be under half the real one."]}, "run_times": {"this_property": ["HSE06 single point with band energies (6 atoms, 128 k-points, bands at 3 k-points): 31 s on 16 vCPUs (AMD EPYC).", "r²SCAN+rVV10 single point with independent-particle optics, 2 runs (6 atoms, 243 k-points): 6 s (1 k-point for the optics, 21 empty bands) and 2.6 min (35 empty bands) on 4 vCPUs (AMD EPYC).", "Together these used 19 vCPU-minutes."]}}